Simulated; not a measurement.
{"formula": "CoO2", "space_group": "P-3m1", "property": "magnetic ordering temperature, exchange couplings and magnons", "method": {"name": "r²SCAN linear response, with a classical Monte Carlo", "program": "The DFT code and UppASD 6.0.2"}, "notes": ["These values belong to the calculated collinear order, which may well not be the real one, and another order would have others.", "The spins are turned slightly, with all the electrons free to relax, and the energy is mapped on E = −Σ J e·e over pairs of unit vectors, so a positive J favours parallel spins.", "The response leaves out the U with which the crystal was relaxed.", "The model leaves out anisotropy, which can hold a collinear order against a small gain.", "The Curie–Weiss temperature is much rougher than an ordering temperature, and can have the wrong sign where couplings compete.", "A coupling's neighbours are the number of such pairs that an atom of its first site has, on average.", "With the same couplings, quantum spins S would have mean-field and Curie–Weiss temperatures (S + 1)/S times as large as these classical ones.", "The remaining notes are on the crystal's structure and ground state.", "A real form can lie above another if it is made at high pressure or temperature. DFT can also misrank two forms, as r²SCAN puts rutile above anatase, and hcp Co above bcc.", "In our tests on oxides, the gap in r²SCAN with a U missed measured ones by 0.5 eV on average, and was about as often too wide as too narrow.", "r²SCAN+U+rVV10 can choose the wrong magnetic order, or give one to a crystal that really has none."], "caution": "Some of these results are doubtful; see the notes after them.", "values": {"neel_temperature_K": null, "mean_field_temperature_K": null, "curie_weiss_temperature_K": -103, "model_keeps_the_order": false, "magnon_bandwidth_meV": null, "mean_spins_with_what_they_induce_μB": {"Co": 0.94}, "chief_couplings": [{"pair": "Co–Co", "distance_Å": 2.8, "neighbours": 4, "spins": "opposed", "J_meV": -7.75}, {"pair": "Co–Co", "distance_Å": 2.8, "neighbours": 2, "spins": "parallel", "J_meV": 5.49}, {"pair": "Co–Co", "distance_Å": 4.85, "neighbours": 6, "spins": "67% opposed", "J_meV": -0.29}, {"pair": "Co–Co", "distance_Å": 5.17, "neighbours": 4, "spins": "parallel", "J_meV": -0.11}, {"pair": "Co–Co", "distance_Å": 5.17, "neighbours": 8, "spins": "half opposed", "J_meV": 0.0}, {"pair": "Co–Co", "distance_Å": 5.61, "neighbours": 2, "spins": "parallel", "J_meV": -1.78}, {"pair": "Co–Co", "distance_Å": 5.61, "neighbours": 4, "spins": "parallel", "J_meV": -0.04}]}, "structure": {"cell": {"a": 2.803, "c": 4.345}, "sites": [["Co", "1a", 0, 0, 0], ["O", "2d", "1/3", "2/3", 0.2145]], "relaxed_in": "r²SCAN+U+rVV10 (U = 2.3 eV on Co)", "starting_structure": "a calculated one from the Materials Project"}, "ground_state": {"method": "r²SCAN+U+rVV10", "program": "dft", "energy_above_hull_meV_per_atom": 201, "magnetic_order": "antiferromagnetic", "kind_of_order_is_decided_in_this_method": false}, "notes_on_the_results": {"notes": ["In this calculation it is an insulator, with a gap of 0.40 eV. That is judged on a k-mesh, between whose points so narrow a gap may close.", "All of one atom's couplings add up to: Co +38.7 meV. In such a sum each counts as positive where it favours this order. The model fades them out between 7 and 14 Å, and each sum is of the faded ones, though the chief couplings are given whole. Pairs that the crystal's symmetry relates have different couplings in this order, which no Heisenberg model on a rigid lattice would give. One cause may be that the order strains the cell, so that the pairs' lengths differ from those listed by up to 0.05 Å. The couplings are therefore averaged, and then add up to: Co +3.68 meV. In the model, parallel spins lie 15 meV per spin above this order, with the structure held.", "Cooled in UppASD, the model ends in a spiral or canted state, 3.5 meV per spin below this order. That gain is 65.2% of the cooled state's energy. In that state the Co–Co pairs at 2.80 Å that are parallel in this order have a mean cosine of −0.50, and the Co–Co pairs at 2.80 Å that are opposed in this order have a mean cosine of −0.50. That is for the averaged couplings. With those that were calculated, a small turn lowers this order's energy.", "In a classical Monte Carlo (UppASD) the cooled state orders at 18 K, against 41 K in mean field. Since that state isn't the collinear order that was calculated, neither of its temperatures is given as a value. Couplings from small turns may not hold so far from the calculated order, so they suggest only that turning some spins would lower it. In one direction its order has next to no stiffness, since its layers or chains are hardly coupled or since couplings cancel, and a lone layer or chain of such spins never quite orders. So the Monte Carlo's figure is only an estimate: the temperature at which the order spreads across the finite sample that was simulated, or across one of its layers. Whether and where the real crystal orders would depend on its anisotropy and on quantum fluctuations, which are left out.", "The response is on a k-mesh of 525 points, with a smearing of 0.05 eV.", "The remaining notes are on the crystal's structure and ground state.", "Another structure of this formula, one from our own calculations in space group Pnnm, lies 86 meV per atom below the crystal.", "The magnetic order is undecided, since the states that were compared may fill their orbitals differently.", "In its magnetic order, a distortion strains the crystal by up to 0.9%, which is averaged out in the structure that is given."]}, "run_times": {"this_property": ["r²SCAN single point (6 atoms, 240 k-points, spin-polarised, light settings): 17 s on 4 vCPUs (AMD EPYC).", "r²SCAN single point with exchange couplings (6 atoms, 525 k-points, spin-polarised): 8.9 min on 4 vCPUs (Intel Xeon).", "UppASD, classical Heisenberg Monte Carlo temperature scan with the model's ground state (2 spins and 392 couplings per cell, supercells of some thousands of spins): 4.1 min on 2 vCPUs (AMD EPYC).", "Together these used 45 vCPU-minutes."]}}